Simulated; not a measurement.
{"formula": "La2NiTe", "space_group": "R-3m", "property": "Bader charges", "method": {"name": "r²SCAN+rVV10, with Bader's analysis of the density", "program": "our DFT code", "known_error": "In our tests on over 100 crystals, our DFT code's and VASP's mean charges of an element differed by 0.01 e in the median, and by about 0.3 e at most, in perchlorates, where our DFT code's match a calculation with all the electrons."}, "notes": ["A Bader charge is not an oxidation state: in a salt it's usually smaller, and in an alloy it also counts how the atoms share the space.", "Our own script averages the atoms' charges, and gives any maximum of the density on a bond between two like atoms of a non-metal or metalloid to those atoms.", "Electrons between the atoms, as in an electride, count as an atom's unless the density has a maximum there.", "The values leave out spin–orbit coupling."], "structure": {"cell": {"a": 4.203, "c": 23.076}, "sites": [["La", "6c", 0, 0, 0.2632], ["Ni", "3a", 0, 0, 0], ["Te", "3b", 0, 0, 0.5]], "relaxed_in": "r²SCAN+rVV10", "starting_structure": "a calculated one from the Alexandria database"}, "values": {"mean_charges_e": {"La": 1.39, "Ni": -1.52, "Te": -1.27}, "mean_basin_volumes_Å3": {"La": 24.6, "Ni": 28.1, "Te": 40.5}}, "ground_state": {"method": "r²SCAN+rVV10", "program": "our DFT code", "energy_above_hull_meV_per_atom": 105, "magnetic_order": "none"}, "run_times": {"this_property": ["Our DFT code, r²SCAN+rVV10 single point with Bader charges (4 atoms, 2,048 k-points): 47 s on 4 vCPUs (Intel Xeon)."]}}